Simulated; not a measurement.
{"formula": "V12MoGe3", "space_group": "Pmmm", "property": "optical response and colour of a metal", "method": {"name": "r²SCAN", "program": "dft", "known_error": "In our tests on 21 metals, its reflectance near 633 nm missed the measured one by 4 percentage points in the median, but by 19 to 28 in copper, TiN and AuAl₂, and in an earlier test by 38 in VN."}, "notes": ["The spectrum is that of independent particles, without local fields or spin–orbit coupling. The free electrons' damping isn't calculated, but taken as 0.1 eV. The transitions between bands are smeared by 0.1 eV, and their lifetimes, which would smooth peaks and dips, are left out.", "A reflectance is a flat surface's at normal incidence, and the colour is that of its mirror reflection in daylight. They and ε are means over polarisations. The film is free-standing and has that mean ε, and the sunlight is AM1.5G. The sphere is far smaller than the wavelength, and a value for a range is a mean over photon energy.", "The lowest plasmon is taken as the first energy at which ε₁ rises through zero with an ε₂ under 2, or under 5 if that zero is sharp. The strongest peak of energy loss can lie far higher. Over 8 eV ε₁ often grazes zero, so the plasmon can be many eV wide, and another zero could have counted. Its energy hasn't been tested against measurement."], "values": {"unscreened_plasma_energy_of_free_electrons_eV": 2.23, "least_unscreened_plasma_energy_over_polarisations_eV": 2.09, "polarisation_of_plasmon_and_onset": "along a", "lowest_plasmon_eV": 21.26, "interband_onset_eV": null, "reflectance_percent": {"450 nm": 59, "550 nm": 60, "633 nm": 61, "650 nm": 62}, "permittivity_at_633_nm": {"ε1": -3.6, "ε2": 28}, "interband_ε2": {"0.5 eV": 124, "0.75 eV": 79, "1 eV": 61, "1.25 eV": 51, "1.5 eV": 42, "2 eV": 28, "3 eV": 21, "5 eV": 10}, "plasmonic_quality_−ε1/ε2_at_633_nm": 0.13, "colour_CIELAB": {"L*": 82, "a*": 1, "b*": 1, "C*": 1}, "sunlight_absorbed_by_an_opaque_piece_percent": 35, "daylight_through_a_10_nm_film_percent": 16, "width_of_hyperbolic_range_eV": 0.0, "absorption_of_a_small_sphere_in_water_um2_per_um3": {"400 to 700 nm": 11, "700 to 1350 nm": 3.2}, "mean_interband_ε2_from_800_to_2500_nm": 66}, "structure": {"cell": {"a": 4.737, "b": 4.777, "c": 9.501}, "sites": [["V", "2i", 0.2523, 0, 0], ["V", "2j", 0.2549, 0, 0.5], ["V", "2r", 0, 0.5, 0.1235], ["V", "2r", 0, 0.5, 0.3732], ["V", "4v", 0.5, 0.2538, 0.2516], ["Mo", "1f", 0.5, 0.5, 0], ["Ge", "1h", 0.5, 0.5, 0.5], ["Ge", "2q", 0, 0, 0.2517]], "relaxed_in": "r²SCAN", "starting_structure": "a calculated one from the Alexandria database"}, "ground_state": {"method": "r²SCAN", "program": "dft", "energy_above_hull_meV_per_atom": 16, "magnetic_order": "none"}, "notes_on_the_results": {"notes": ["The free electrons' plasma energy is 2.23 eV (2.4 along a, 2.1 along b and 2.2 along c). The plasmon is given for light polarised along a, where the crystal conducts best. That polarisation's ε₁ first rises through zero at 0.85 eV, but with an ε₂ of 65 that is too damped to count as a plasmon. The lowest zero that is sharp, or has little loss, is the plasmon at 21.26 eV.", "For light polarised along a, the ε₂ of the transitions between bands is already over 1 at 0.3 eV, the lowest energy that is looked at, so no onset is given. A clear window, in which it stays under 1 just above the plasmon, is looked for only where the plasmon lies under 5 eV.", "At 633 nm, depending on the polarisation, it reflects 63% along a, 60% along b and 62% along c, a contrast of 3 points.", "The absorption of a small sphere of it in water has no strong, clear peak between 0.5 and 5 eV, but rises to 52 μm² per μm³ by 5 eV. The sphere's plasmon needs ε₁ near −3.5 and a small ε₂.", "From 0.86 eV to 1.11 eV, ε₁ is negative for one polarisation and positive for another, and that is the widest of several such stretches. But to count as hyperbolic it has to be larger in size than ε₂ in both, and no such range is 0.05 eV wide. Within that stretch it comes nearest at 0.93 eV, where ε is 4.9 + 63i along a, −5.2 + 67i along b and −2.2 + 62i along c."]}, "run_times": {"this_property": ["r²SCAN single point with independent-particle optics (16 atoms, 294 k-points, 147-point k-mesh for the optics, 240 bands, k·p interpolation between the k-points): 2.9 min on 4 vCPUs (AMD EPYC)."]}}